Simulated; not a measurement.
{"formula": "MgZrF6", "space_group": "Fm-3m", "property": "lattice thermal conductivity", "of": {"temperature_K": 300}, "method": {"name": "harmonic phonons by finite displacements in r²SCAN", "program": "Our DFT code for the forces and phonopy 4.13 for the interpolation, with our own scripts for the force constants and sums", "known_error": "In our tests of r²SCAN, 11 of 136 crystals with a measured structure had an imaginary mode, and in 7 crystals whose lowest mode was at 20i to 73i cm⁻¹, VASP's lay within 9 cm⁻¹ of it."}, "notes": ["The remaining notes are on the crystal's structure and ground state.", "The gap of a halide in r²SCAN is typically 25 to 35% too narrow, by our tests."], "caution": "Some of these results are doubtful; see the notes after them.", "structure": {"cell": {"a": 7.981}, "sites": [["Mg", "4a", 0, 0, 0], ["Zr", "4b", 0.5, 0.5, 0.5], ["F", "24e", 0.2479, 0, 0]], "relaxed_in": "r²SCAN", "starting_structure": "a calculated one from the Materials Project"}, "values": {"conductivity_W_per_m_K": null}, "ground_state": {"method": "r²SCAN", "program": "our DFT code", "energy_above_hull_meV_per_atom": 0, "magnetic_order": "none"}, "notes_on_the_results": {"notes": ["No conductivity was calculated, since the Boltzmann equation needs every phonon to be real.", "There are imaginary modes at 3 of the 8 wavevectors that were calculated. The lowest calculated mode is 18i cm⁻¹ at Γ. It has 100% of its kinetic energy on F. F moves furthest. So the crystal would probably distort at 0 K, unless zero-point motion prevents it. Heat can make such a structure stable, which harmonic phonons can't show."]}, "run_times": {"this_property": ["Our DFT code, r²SCAN single point, 32 runs: from 6 s (8 atoms, 4×4×4 k-mesh) to 35 s (32 atoms, 16 k-points) on 4 vCPUs (AMD EPYC), summing to 13 min.", "Our DFT code, r²SCAN DFPT permittivity and Born charges with their ground state (8 atoms, 4×4×4 k-mesh, further k-points of its own for the field's response): 13 s on 4 vCPUs (AMD EPYC).", "phonopy, phonon spectrum and thermal properties from given force constants (8 atoms): 2 s on 4 vCPUs (Intel Xeon).", "phonopy, phonon density of states from given force constants (8 atoms): 2 s on 4 vCPUs (Intel Xeon).", "Together these used 51 vCPU-minutes."]}}